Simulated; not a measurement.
{"formula": "Zr2MnB2", "space_group": "P4/mbm", "property": "relaxed structure and formation energy", "method": {"name": "r²SCAN", "program": "dft", "known_error": "On magnetic metals in our tests, it missed measured formation enthalpies by 0.08 eV per atom and volumes by 2% on average. Its competing phases and elements may have used any of our builds. Put on one zero, their energies agreed within 0.13 meV per atom in nine of ten, but about one magnetic run in fifty ended in another state."}, "notes": ["A learned potential took the relaxation's first steps, and DFT finished it. No distortion of lower symmetry was looked for, except any that an order of spins or orbitals brings, so the crystal may be unstable against one.", "The hull is built from a list of measured and predicted phases of these elements, in the same method. Most of those were relaxed by a learned potential and then loosely by DFT, which in a few left the potential's cell as it was.", "In our tests the cohesive energies of 22 transition metals missed by 0.4 eV per atom on average, and a compound carries its elements' errors in proportion.", "The states at the Fermi level are averaged over about 0.1 eV.", "Our list of phases has no other structure of this formula, so none was compared.", "r²SCAN can give a metal moments that are too large, or that the real one lacks, and can choose the wrong order."], "caution": "Some of these results are doubtful; see the notes after them.", "values": {"formation_energy_eV_per_atom": -0.555, "energy_above_hull_meV_per_atom": 134, "cohesive_energy_eV_per_atom": 5.95, "band_gap_eV": 0.0, "states_at_fermi_level_per_eV_per_atom": 0.7, "unenhanced_sommerfeld_coefficient_mJ_per_K2_per_mol_of_atoms": 1.65, "density_g_per_cm3": 6.41, "volume_Å3_per_atom": 13.42, "magnetic_order": "antiferromagnetic", "kind_of_order_is_decided_in_this_method": true, "net_moment_μB_per_formula_unit": 0.0, "dimensions_of_bonding": 3, "is_polar": false, "nearest_neighbours_Å": {"B–B": 1.82, "Mn–B": 2.52, "Zr–B": 2.54}, "neighbours": {"Zr": "6 B (4 at 2.54 and 2 at 2.57 Å), 4 Mn at 2.87 Å and 7 Zr (1 at 3.15, 4 at 3.19 and 2 at 3.54 Å)", "Mn": "4 B at 2.52 Å and 8 Zr at 2.87 Å", "B": "1 B at 1.82 Å, 2 Mn at 2.52 Å and 6 Zr (4 at 2.54 and 2 at 2.57 Å)"}, "shortest_distances_of_other_pairs_Å": {"Mn–Mn": 3.54}, "lowest_mixture_of_other_formulas": [{"formula": "ZrB2", "space_group": "P6/mmm", "share_of_atoms": 0.6, "formation_energy_eV_per_atom": -1.063, "structure_is_from": "the Materials Project"}, {"formula": "ZrMn2", "space_group": "P6_3/mmc", "share_of_atoms": 0.3, "formation_energy_eV_per_atom": -0.171, "structure_is_from": "the Materials Project"}, {"formula": "Zr", "share_of_atoms": 0.1}], "energy_above_that_mixture_meV_per_atom": 134}, "structure": {"cell": {"a": 6.157, "c": 3.539}, "sites": [["Zr", "4g", 0.1809, 0.6809, 0], ["Mn", "2b", 0, 0, 0.5], ["B", "4h", 0.3957, 0.8957, 0.5]], "relaxed_in": "r²SCAN", "before_relaxation": {"source": "a calculated one from the Alexandria database", "space_group": "P4/mbm", "cell": {"a": 6.149, "c": 3.41}, "sites": [["Zr", "4g", 0.185, 0.685, 0], ["Mn", "2b", 0, 0, 0.5], ["B", "4h", 0.396, 0.896, 0.5]]}}, "notes_on_the_results": {"notes": ["The formation energy is relative to ω-Zr (lower in r²SCAN than its usual form), antiferromagnetic δ-Mn (lower in r²SCAN than its usual form) and α-rhombohedral B.", "In its magnetic order, a distortion strains the crystal by up to 0.6%, which is averaged out in the structure that is given."]}, "run_times": {"relaxation_and_ground_state": ["The learned potential PET-OMat, first guess at the structure, which DFT may not use (10 atoms): 10 s on 4 vCPUs (AMD EPYC).", "r²SCAN single point, 14 runs (10 atoms): from 7 s (400 k-points, light settings) to 43 s (648 k-points, spin-polarised) on 4 vCPUs (Intel Xeon), summing to 4.5 min.", "r²SCAN single point, 16 runs: from 6 s (20 atoms, 192 k-points, light settings) to 46 s (40 atoms, 100 k-points, spin-polarised, light settings) on 16 vCPUs, summing to 4.4 min.", "r²SCAN relaxation, 6 runs (spin-polarised): from 8 s (10 atoms, 300 k-points, 5 steps) to 46 s (20 atoms, 144 k-points, 9 steps) on 16 vCPUs, summing to 2.1 min.", "r²SCAN single point with band energies (20 atoms, 350 k-points, bands at 170 k-points, spin-polarised): 71 s on 16 vCPUs (Intel Xeon).", "Together these used 2.3 vCPU-hours."]}}